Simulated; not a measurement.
{"formula": "KNa2HgF8", "space_group": "P2/m", "property": "magnetic ground state among collinear orders", "method": {"name": "r²SCAN", "program": "dft", "known_error": "On insulators without a U in our tests, it told rightly whether a magnet has a net moment or is an antiferromagnet in 124 of 135, missed measured ordered moments by 0.4 μB on average, and gave an order to 9 of 22 that really have none. Its competing phases and elements may have used any of our builds. Put on one zero, their energies agreed within 0.13 meV per atom in nine of ten, but about one magnetic run in fifty ended in another state."}, "notes": ["The moments are spins alone, and a site's is that within a sphere whose radius is about 0.4 of its atom's shortest bond.", "A label such as F1 counts that element's sites, in the structure's order.", "The values with spin–orbit coupling rest on a further run, with no atom moved and the spins started along c. All the others leave it out.", "The gap of a halide in r²SCAN is typically 25 to 35% too narrow, by our tests."], "caution": "Some of these results are doubtful; see the notes after them.", "structure": {"cell": {"a": 4.683, "b": 7.745, "c": 5.165, "beta": 92.04}, "sites": [["K", "1a", 0, 0, 0], ["Na", "2l", 0.5, 0.2735, 0.5], ["Hg", "1b", 0, 0.5, 0], ["F", "2m", 0.4782, 0, 0.3104], ["F", "2n", 0.3638, 0.5, 0.2414], ["F", "4o", 0.1252, 0.2958, 0.7672]], "relaxed_in": "r²SCAN", "starting_structure": "a calculated one from the Alexandria database"}, "values": {"magnetic_order": "antiferromagnetic", "kind_of_order_is_decided_in_this_method": true, "net_moment_μB_per_formula_unit": 0.0, "site_moments_μB": {"Hg": [0.58, -0.58], "F1": [0.48, -0.48], "F2": [0.22, -0.22], "F3": [0.23, -0.23]}, "with_spin_orbit": {"sizes_of_spin_moments_μB": {"Hg": 0.58, "F": {"from": 0.22, "to": 0.48}}}, "without_it_on_the_same_k_points": {"sizes_of_spin_moments_μB": {"Hg": 0.58, "F": {"from": 0.22, "to": 0.48}}}, "list_of_orders": [{"order": "the ground state's order (spins opposed in none of the Hg–Hg pairs at 4.68 Å, all at 5.16 Å and none at 7.74 Å)", "energy_meV_per_magnetic_atom": -9.2}, {"order": "spins opposed in none of the Hg–Hg pairs at 4.68 Å, all at 5.16 Å and all at 7.74 Å", "energy_meV_per_magnetic_atom": -9.1}, {"order": "spins opposed in all of the Hg–Hg pairs at 4.68 Å, all at 5.16 Å and none at 7.74 Å", "energy_meV_per_magnetic_atom": -7.1}, {"order": "parallel spins on Hg with F1 opposed, with other directions of the spins on F (a net 2.0 μB per formula unit)", "energy_meV_per_magnetic_atom": -6.6}, {"order": "parallel spins on Hg with F1 opposed", "energy_meV_per_magnetic_atom": 0}]}, "ground_state": {"method": "r²SCAN", "program": "dft", "energy_above_hull_meV_per_atom": 26}, "notes_on_the_results": {"notes": ["By their coarse meshes of k-points, the list's energies can be several meV off.", "Spins are parallel out to 4.68 Å, and opposed in all of the Hg–Hg pairs at 5.16 Å and in all at 6.85 Å. The spins form alternating (001) layers, 5.2 Å apart.", "This is the lowest state found from 37 collinear starts. The list's distances and energies, per Hg, are from rougher runs with fewer k-points, on one structure close to the final one. With the two compared states relaxed and with the full k-points, this state lies 2.5 meV per Hg below the state whose large Hg spins are parallel. Spins are opposed in half of the contacts between its F₂ radicals and their nearest Hg atoms, at 4.72 to 4.73 Å. In the list, each spin on F was started as it lies to its nearest metal spin in this state, unless it has other directions. The list leaves out further states."]}}